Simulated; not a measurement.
{"formula": "C18H20Au2N8", "space_group": "P-1", "property": "refractive index and optical absorption", "method": {"name": "r²SCAN+rVV10 by independent particles, moved to HSE06's gap, without excitons, local fields, phonons or spin–orbit coupling", "program": "dft", "known_error": "In our tests on three crystals of molecules or rare-gas atoms the refractive index was 6 to 9% too high, partly because their relaxed cells are denser than the measured ones."}, "notes": ["Local fields, which are strong in a molecule or a molecular ion, would lower the index most along its bonds, and can halve the birefringence. If p, d or f levels of Au form a band edge, spin–orbit coupling mixes them, which can brighten a weak or forbidden transition, though not one that parity forbids, and can shrink the spread between polarisations.", "The onsets rest on HSE06's gap, which is too narrow in such crystals, and leave out excitons, which lower a real edge and so take back much of that error, or reverse it. In our two tests, that gap lay 0.3 and 0.4 eV above the measured edge of absorption.", "Coordinates of k are in the reciprocal axes of the conventional cell.", "The remaining notes are on the crystal's structure and ground state.", "In a crystal of molecules, the gap in r²SCAN+rVV10 was typically 35 to 45% narrower than by G₀W₀ in our tests."], "caution": "Some of these results are doubtful; see the notes after them.", "structure": {"cell": {"a": 6.813, "b": 6.831, "c": 10.79, "alpha": 93.93, "beta": 96.33, "gamma": 70.02}, "sites": [["Au", "2i", 0.2788, 0.0607, 0.4177], ["C", "2i", 0.045, 0.6458, 0.0851], ["C", "2i", 0.1088, 0.2045, 0.5552], ["C", "2i", 0.1438, 0.2995, 0.9888], ["C", "2i", 0.1893, 0.4448, 0.074], ["C", "2i", 0.2367, 0.8042, 0.8253], ["C", "2i", 0.2258, 0.6295, 0.7329], ["C", "2i", 0.3941, 0.9353, 0.2598], ["C", "2i", 0.3911, 0.3856, 0.1514], ["C", "2i", 0.5929, 0.4246, 0.3474], ["N", "2i", -0.0155, 0.2951, 0.6229], ["N", "2i", 0.3968, 0.4532, 0.2686], ["N", "2i", 0.4373, 0.8686, 0.1606], ["N", "2i", 0.439, 0.7349, 0.8993], ["H", "2i", 0.0826, 0.7587, 0.1498], ["H", "2i", 0.1142, 0.8421, 0.8889], ["H", "2i", 0.2579, 0.5407, 0.3038], ["H", "2i", 0.0782, 0.6763, 0.6738], ["H", "2i", 0.2553, 0.1433, 0.9826], ["H", "2i", 0.2208, 0.9453, 0.7766], ["H", "2i", 0.2348, 0.4926, 0.783], ["H", "2i", 0.4498, 0.7745, 0.9927], ["H", "2i", 0.5764, 0.57, 0.4011], ["H", "2i", 0.6167, 0.3011, 0.4132]], "relaxed_in": "r²SCAN+rVV10", "starting_structure": "a measured one from the Crystallography Open Database"}, "values": {"refractive_index_at_long_wavelengths": 1.83, "electronic_permittivity": 3.34, "refractive_index_at_589_nm": 1.88, "refractive_index_at_589_nm_by_polarisation": {"at 24° from b": 1.67, "at 40° from a": 1.93, "at 40° from c": 2.01}, "birefringence_at_long_wavelengths": 0.319, "birefringence_at_589_nm": 0.347, "abbe_number": 23, "onset_of_direct_absorption_at_1_per_μm_eV": 3.95, "onset_above_band_gap_eV": 0.13, "onset_of_direct_absorption_at_10_per_μm_eV": 4.49, "direct_absorption_at_589_nm_per_μm": 0, "efficiency_of_an_ideal_solar_cell_0.5_μm_thick_by_direct_absorption_percent": 0.1}, "ground_state": {"method": "r²SCAN+rVV10", "program": "dft", "energy_above_hull_meV_per_atom": 196, "magnetic_order": "none"}, "notes_on_the_results": {"notes": ["Every transition is moved up by 0.75 eV, which makes the least direct gap 3.82 eV, as in HSE06. That is also its band gap.", "The transition across r²SCAN+rVV10's least direct gap, at the zone-boundary point k = (0, 0.5, 0), is weak: its Kane energy 2|p|²/m is 0.11 eV, as a mean over polarisations. The first transition at that point whose mean Kane energy is 1 eV or more lies 1.04 eV higher.", "Some polarisation reaches 1 per μm at 3.82 eV, and each has done so by 4.77 eV. But they don't all reach it at once until 4.92 eV.", "Up to 11 eV, the mean ε₂, smoothed by 0.1 eV, has peaks of 5.7 at 5.0 eV, 6.0 at 6.2 eV, 2.7 at 7.6 eV and 2.1 at 10.0 eV.", "Spin–orbit coupling, which is left out, narrows the least direct gap by 0.10 eV, and may move the onsets by as much.", "The remaining notes are on the crystal's structure and ground state.", "The crystal's relaxation moved far from the starting structure.", "Its volume ends 9% smaller and its cell's b ends 7% shorter than in the measured structure from which it began. The calculation leaves out thermal and zero-point expansion."]}, "run_times": {"this_property": ["HSE06 single point with band energies (48 atoms, 12 k-points, bands at 6 k-points): 47 s on 16 vCPUs (Intel Xeon).", "r²SCAN+rVV10 single point with independent-particle optics (48 atoms, 40 k-points, 200 bands, k·p interpolation between the k-points): 74 s on 16 vCPUs (Intel Xeon).", "r²SCAN+rVV10 single point with independent-particle optics (48 atoms, 40 k-points, 1 k-point for the optics, 67 empty bands): 36 s on 16 vCPUs (Intel Xeon).", "Together these used 42 vCPU-minutes."]}}